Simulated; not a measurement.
{"formula": "Sc2AlCrO6", "space_group": "R3", "property": "band gap and magnetic moments under pressure", "method": {"name": "r²SCAN+U (U = 1 eV on Cr), from cells of slightly less and more volume with the shape and atoms relaxed, at 0 K", "program": "dft", "known_error": "In our tests of r²SCAN on nine mostly stiff crystals without moments, the gap's dE/d ln V was on average 1.0 eV from the measured one and its dE/dP 7 meV per GPa, though a soft crystal's error per GPa can be many times that, and those tests say nothing of a magnet's slopes."}, "notes": ["The remaining notes are on the crystal's structure and ground state.", "In our tests on oxides, the gap in r²SCAN with a U missed measured ones by 0.5 eV on average, and was about as often too wide as too narrow.", "r²SCAN+U can choose the wrong magnetic order, or give one to a crystal that really has none."], "caution": "Some of these results are doubtful; see the notes after them.", "values": {"gap_slope_with_pressure_meV_per_GPa": null, "gap_slope_with_log_volume_eV": null, "least_direct_gap_slope_with_log_volume_eV": null, "log_moment_slope_with_log_volume": 0.16, "hydrostatic_bulk_modulus_GPa": 197}, "structure": {"cell": {"a": 5.119, "c": 13.447}, "sites": [["Sc", "3a", 0, 0, 0], ["Sc", "3a", 0, 0, 0.4986], ["Al", "3a", 0, 0, 0.2126], ["Cr", "3a", 0, 0, 0.7104], ["O", "9b", 0.0508, 0.3423, 0.281], ["O", "9b", 0.0583, 0.6999, 0.7842]], "relaxed_in": "r²SCAN+U (U = 1 eV on Cr)", "starting_structure": "a calculated one from the Alexandria database"}, "ground_state": {"method": "r²SCAN+U", "program": "dft", "energy_above_hull_meV_per_atom": 52, "band_gap_eV": 3.73, "magnetic_order": "antiferromagnetic"}, "notes_on_the_results": {"notes": ["With 2% less and more volume (steps of 0.02 in ln V), and the shape and atoms relaxed, in the same magnetic order, the pressure changes by +4.08 and −3.80 GPa, which is a bulk modulus of 197 GPa. Each 1% of volume changes a by 0.25% and c by 0.51%.", "The r²SCAN+U gap changes by +40 meV when squeezed and by −54 meV when stretched. Those make no single slope. The squeezed side alone gives a dE/d ln V of −2.00 eV and the stretched side −2.71, and neither counts as a result.", "The least direct gap changes by +41 meV when squeezed and by −53 meV when stretched. Those make no single slope. The squeezed side alone gives a dE/d ln V of −2.05 eV and the stretched side −2.63, and neither counts as a result.", "The integral of the spin density's size, which is 0.32 μB per atom, changes by −0.31% when squeezed and by +0.33% when stretched, so d ln m/d ln V is 0.16."]}, "run_times": {"this_property": ["r²SCAN+U relaxation in a fixed cell, 5 runs (20 atoms, 242 k-points, spin-polarised): from 30 s (3 steps) to 59 s (5 steps) on 16 vCPUs (AMD EPYC), summing to 3.3 min.", "r²SCAN+U single point with band energies, 3 runs (20 atoms, 242 k-points, bands at 34 k-points, spin-polarised): 17 to 21 s each on 16 vCPUs (AMD EPYC), summing to 57 s.", "Together these used 67 vCPU-minutes."]}}